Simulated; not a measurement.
{"formula": "Rb5PTe", "space_group": "P4/mmm", "property": "relaxed structure and formation energy", "method": {"name": "r²SCAN+rVV10", "program": "dft"}, "notes": ["A learned potential took the relaxation's first steps, and DFT finished it. No distortion of lower symmetry was looked for, except any that an order of spins or orbitals brings, so the crystal may be unstable against one.", "The values with spin–orbit coupling rest on a further run, with no atom moved. All the others leave it out.", "The hull is built from a list of measured and predicted phases of these elements, in the same method. Most of those were relaxed by a learned potential and then loosely by DFT, which in a few left the potential's cell as it was.", "A label such as Rb1 counts that element's sites, in the structure's order.", "The formation energy is relative to bcc Rb, black P (measured enthalpies usually start from red P or else from white P, which lies higher) and trigonal Te.", "Our list of phases has no other structure of this formula, so none was compared."], "caution": "Some of these results are doubtful; see the notes after them.", "values": {"formation_energy_eV_per_atom": -0.692, "energy_above_hull_meV_per_atom": 0, "cohesive_energy_eV_per_atom": 2.15, "band_gap_eV": 0.45, "gap_is_direct": false, "least_direct_gap_eV": 0.66, "density_g_per_cm3": 3.37, "volume_Å3_per_atom": 41.24, "magnetic_order": "none", "formation_energy_with_spin_orbit_eV_per_atom": -0.69, "band_gap_with_spin_orbit_eV": 0.45, "least_direct_gap_with_spin_orbit_eV": 0.66, "dimensions_of_bonding": 3, "is_polar": false, "nearest_neighbours_Å": {"Rb–P": 3.38, "Rb–Rb": 3.62, "Rb–Te": 3.87}, "neighbours": {"Rb1": "8 Rb at 3.87 Å and 4 Te at 4.04 Å", "Rb2": "2 P at 3.38 Å, 3 Rb (1 at 3.62 and 2 at 3.87 Å) and 2 Te at 3.87 Å [RbP₂Te₂ tetrahedron, angles 95 to 115°]", "P": "8 Rb at 3.38 Å [PRb₈ cube]", "Te": "12 Rb (8 at 3.87 and 4 at 4.04 Å) [TeRb₁₂ cuboctahedron]"}, "lowest_mixture_of_other_formulas": [{"formula": "Rb3P", "space_group": "P6_3/mmc", "share_of_atoms": 0.571, "formation_energy_eV_per_atom": -0.301, "structure_is_by_analogy": true}, {"formula": "Rb2Te", "space_group": "Pnma", "share_of_atoms": 0.429, "formation_energy_eV_per_atom": -1.198, "structure_is_from": "the Materials Project"}], "energy_above_that_mixture_meV_per_atom": -6}, "structure": {"cell": {"a": 5.719, "c": 8.826}, "sites": [["Rb", "1a", 0, 0, 0], ["Rb", "4i", 0, 0.5, 0.295], ["P", "1b", 0, 0, 0.5], ["Te", "1c", 0.5, 0.5, 0]], "relaxed_in": "r²SCAN+rVV10", "before_relaxation": {"source": "a guess, made by putting other elements into another crystal's structure, and relaxing or resizing it with learned potentials", "space_group": "P4/mmm", "cell": {"a": 5.77, "c": 9.003}, "sites": [["Rb", "1a", 0, 0, 0], ["Rb", "4i", 0, 0.5, 0.2974], ["P", "1b", 0, 0, 0.5], ["Te", "1c", 0.5, 0.5, 0]]}}, "notes_on_the_results": {"notes": ["With a gap as narrow as this crystal's, r²SCAN+rVV10 can put the wrong valley lowest, as it does in Ge.", "The relaxed crystal is itself among the listed phases, one built by analogy with a form of K₅PTe.", "No moments survive from a start with parallel spins.", "The band gap is indirect, from M to Γ. The least direct gap lies at Γ.", "In r²SCAN+rVV10, a gap as narrow as this crystal's is often half the real one, or less."], "on_the_method": {"known_error": "On compounds with a large volume per atom in our tests, it missed measured formation enthalpies by 0.06 eV per atom and volumes by 1.7% on average. Its competing phases and elements may have used any of our builds. Put on one zero, their energies agreed within 0.13 meV per atom in nine of ten, but about one magnetic run in fifty ended in another state."}}, "run_times": {"relaxation_and_ground_state": ["The learned potential PET-MAD, first guess at the structure, which DFT may not use (7 atoms): 6 s on 4 vCPUs (AMD EPYC).", "r²SCAN+rVV10 single point, 2 runs (7 atoms, 36 k-points): 7 s and 12 s (spin-polarised) on 4 vCPUs (Intel Xeon).", "r²SCAN+rVV10 relaxation (7 atoms, 64 k-points, 5 steps): 23 s on 4 vCPUs (Intel Xeon).", "r²SCAN+rVV10 relaxation (7 atoms, 150 k-points, 3 steps): 13 s on 16 vCPUs (Intel Xeon).", "r²SCAN+rVV10 single point with band energies, 2 runs (7 atoms, 72 k-points): 11 s (bands at 10 k-points) and 20 s (bands at 64 k-points) on 4 vCPUs (Intel Xeon).", "r²SCAN+rVV10+SOC single point with band energies (7 atoms, 36 k-points, bands at 9 k-points): 8 s on 16 vCPUs (Intel Xeon).", "Together these used 11 vCPU-minutes."]}}